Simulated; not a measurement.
{"formula": "Fe8Ge2B3", "space_group": "Pmmn", "property": "electric field gradients and quadrupole couplings", "method": {"name": "r²SCAN", "program": "dft", "known_error": "In our tests on 74 crystals, none a known magnet or with a U, 83 quadrupole couplings lay typically 10% from the measured ones, but small ones can be far off, and in four salts with nearly degenerate d orbitals Fe's Mössbauer splittings were mostly 1.6 to 3 times too large."}, "notes": ["The gradients are for atoms at rest. Vzz is the tensor's principal value of largest size. A coupling is the size of eQVzz/h, for the isotope's tabulated quadrupole moment Q (Stone, IAEA, INDC(NDS)-0833, 2021). A site's number counts its element's sites in the structure's order.", "The gradients are those of the magnetic state, whose order, uneven filling of the orbitals or slight distortion can give a site a gradient or an asymmetry that the structure's symmetry forbids. Where it makes a site's atoms differ, the largest is given. An NQR line leaves out the hyperfine field of that order, which would split it.", "The remaining notes are on the crystal's structure and ground state.", "r²SCAN puts the magnetic metals Cr, Fe and Co too low in energy beside many of their compounds, so one that has been made can seem unstable, most of all where that element is among its competing phases.", "r²SCAN can give a metal moments that are too large, or that the real one lacks, and can choose the wrong order."], "caution": "Some of these results are doubtful; see the notes after them.", "structure": {"origin_choice": 2, "cell": {"a": 2.932, "b": 14.853, "c": 6.199}, "sites": [["Fe", "2a", 0.25, 0.25, 0.0797], ["Fe", "2b", 0.25, 0.75, 0.2892], ["Fe", "4e", 0.25, 0.0321, 0.2133], ["Fe", "4e", 0.25, 0.1106, 0.6349], ["Fe", "4e", 0.25, 0.6636, 0.6585], ["Ge", "4e", 0.25, 0.6197, 0.0387], ["B", "2a", 0.25, 0.25, 0.4706], ["B", "4e", 0.25, 0.5304, 0.5356]], "relaxed_in": "r²SCAN", "starting_structure": "a guess, made by putting other elements into another crystal's structure, and relaxing or resizing it with learned potentials"}, "values": {"sites": {"Fe1": {"Vzz_1e21_V_per_m2": 4.21, "asymmetry": 0.1}, "Fe2": {"Vzz_1e21_V_per_m2": -1.33, "asymmetry": 0.48}, "Fe3": {"Vzz_1e21_V_per_m2": 1.3, "asymmetry": 0.57}, "Fe4": {"Vzz_1e21_V_per_m2": -2.92, "asymmetry": 0.34}, "Fe5": {"Vzz_1e21_V_per_m2": -3.41, "asymmetry": 0.83}, "Ge": {"Vzz_1e21_V_per_m2": 8.93, "asymmetry": 0.54, "isotope": "73Ge", "quadrupole_coupling_size_MHz": 42.3, "highest_NQR_line_MHz": 6.88}, "B1": {"Vzz_1e21_V_per_m2": -0.3, "asymmetry": 0.08, "Vzz_axis": "along a", "isotope": "11B", "quadrupole_coupling_size_MHz": 0.298, "highest_NQR_line_MHz": 0.149}, "B2": {"Vzz_1e21_V_per_m2": 0.17, "asymmetry": 0.67, "Vzz_axis": "at 86° to its shortest bond (to B)", "isotope": "11B", "quadrupole_coupling_size_MHz": 0.163, "highest_NQR_line_MHz": 0.087}}}, "ground_state": {"method": "r²SCAN", "program": "dft", "energy_above_hull_meV_per_atom": 35, "magnetic_order": "ferromagnetic"}, "notes_on_the_results": {"notes": ["By Löwdin's projections, B1's p orbital along the axis of Vzz holds 0.96 electrons, and the two across it 0.99 each on average; B2's p orbital along the axis of Vzz holds 0.99 electrons, and the two across it 0.94 each on average. These counts move charge from anions to cations, so they compare only between sites with like neighbours, and to about 0.03 electron. In our tests an imbalance of under 0.2 electron followed the gradient poorly.", "At Fe1, Fe2, Fe3, Fe4, Fe5 and Ge, a coarser mesh of k-points may change the gradient by up to a quarter, or by 0.04 × 10²¹ V/m² where it is small.", "Where the asymmetry is near 1, Vzz's sign and axis say little."]}, "run_times": {"this_property": ["r²SCAN single point with electric field gradients, 2 runs (26 atoms, spin-polarised): 88 s (200 k-points) and 2.4 min (378 k-points) on 16 vCPUs (AMD EPYC).", "r²SCAN single point (26 atoms, 360 k-points, spin-polarised): 2.2 min on 16 vCPUs (AMD EPYC).", "Together these used 97 vCPU-minutes."]}}